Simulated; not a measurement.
{"series": "recombinative desorption, as the cover of the other sites changes (reaction: H* + H* → H₂(g); crystal: Si; face: (001)-2×1; at the two atoms of one dimer (Si–H and Si–H))", "what_changes": "the cover of the other sites", "about": "These values are gathered from the members' own records, and the series may have further members that aren't given here. A pair of members is compared in the methods that have both. The methods disagree on it if two put it in opposite orders, each by more than any stated margin, and it's otherwise too close to tell if one is within that margin. Signs are counted likewise. A percentage is null where the mean size is within the margin. Agreement between methods doesn't show that they're right.", "quantities": [{"quantity": "the barrier from the lowest earlier minimum on the surface to the saddle, in eV", "methods_and_checks": [{"for": ["Cl", "H"], "about": "Plane-wave PAW DFT on slabs in the DFT code, with no zero-point terms. A learned potential proposed the structures, r²SCAN+rVV10 converged them, and any other method is a single point on those. This sort of step missed our check against measurements. Against 6 measured barriers to the desorption of H₂ from Si, Ge and diamond, and of HCl and HBr from Ge, with zero-point terms added and the lowest of our mechanisms for each, r²SCAN+rVV10 was off by 0.33 eV on average (15% of their mean size), and too high in 4. On the same structures the error was 0.34 eV (15%) in HSE06-D3(BJ), 0.43 eV (19%) in rev-vdW-DF2, 0.49 eV (21%) in RPBE. Of 8 differences over 0.3 eV between those cases, r²SCAN+rVV10 had the right sign in 8, and was off by 0.63 eV (39%) on average. Most of the references rest on desorption peaks with an assumed prefactor, and are uncertain by about 15%. The largest misses, on diamond, are each for one mechanism. RPBE has no dispersion term, so can put a state that dispersion binds, as it does a large adsorbed molecule, far too high. The methods' agreement is therefore also counted without it. A value “on a cluster” is a hybrid's on the slab, corrected to the named method on a cluster that is cut from it, and so isn't independent of that hybrid's."}, {"for": ["none"], "about": "Plane-wave PAW DFT on slabs in the DFT code, with no zero-point terms. A learned potential proposed the structures, r²SCAN+rVV10 converged them, and any other method is a single point on those. This sort of step missed our check against measurements. Against 6 measured barriers to the desorption of H₂ from Si, Ge and diamond, and of HCl and HBr from Ge, with zero-point terms added and the lowest of our mechanisms for each, r²SCAN+rVV10 was off by 0.33 eV on average (15% of their mean size), and too high in 4. On the same structures the error was 0.34 eV (15%) in HSE06-D3(BJ), 0.43 eV (19%) in rev-vdW-DF2, 0.49 eV (21%) in RPBE. Of 8 differences over 0.3 eV between those cases, r²SCAN+rVV10 had the right sign in 8, and was off by 0.63 eV (39%) on average. Most of the references rest on desorption peaks with an assumed prefactor, and are uncertain by about 15%. The largest misses, on diamond, are each for one mechanism. RPBE has no dispersion term, so can put a state that dispersion binds, as it does a large adsorbed molecule, far too high. The methods' agreement is therefore also counted without it."}], "members": [{"member": "Cl", "r²SCAN+rVV10": 2.67, "CCSD(T) on a cluster": 2.86, "HSE06-D3(BJ)": 2.63, "rev-vdW-DF2": 2.5, "RPBE": 2.52, "ωB97M-V on a cluster": 2.85}, {"member": "H", "r²SCAN+rVV10": 2.69, "CCSD(T) on a cluster": 2.88, "HSE06-D3(BJ)": 2.65, "rev-vdW-DF2": 2.52, "RPBE": 2.54, "ωB97M-V on a cluster": 2.86}, {"member": "none", "r²SCAN+rVV10": 2.47, "HSE06-D3(BJ)": 2.43, "rev-vdW-DF2": 2.32, "RPBE": 2.33}], "agreement": {"margin": 0.03, "all methods but CCSD(T) on a cluster and RPBE and ωB97M-V on a cluster": {"on_each_member's_sign": {"agree": 3, "disagree": 0}, "on_each_pair's_order": {"agree": 2, "disagree": 0, "too_close_to_tell": 1}}, "all methods": {"on_each_member's_sign": {"agree": 3, "disagree": 0}, "on_each_pair's_order": {"agree": 2, "disagree": 0, "too_close_to_tell": 1}}, "HSE06-D3(BJ) against r²SCAN+rVV10": {"on_each_member's_sign": {"agree": 3, "disagree": 0}, "on_each_pair's_order": {"agree": 2, "disagree": 0, "too_close_to_tell": 1}, "mean_difference": -0.04, "mean_absolute_difference_as_percent_of_the_mean_size": 1.5, "mean_absolute_difference_in_changes_between_members_as_percent_of_their_mean_size": 0.0}, "rev-vdW-DF2 against r²SCAN+rVV10": {"on_each_member's_sign": {"agree": 3, "disagree": 0}, "on_each_pair's_order": {"agree": 2, "disagree": 0, "too_close_to_tell": 1}, "mean_difference": -0.163, "mean_absolute_difference_as_percent_of_the_mean_size": 6.3, "mean_absolute_difference_in_changes_between_members_as_percent_of_their_mean_size": 9.1}, "RPBE against r²SCAN+rVV10": {"on_each_member's_sign": {"agree": 3, "disagree": 0}, "on_each_pair's_order": {"agree": 2, "disagree": 0, "too_close_to_tell": 1}, "mean_difference": -0.147, "mean_absolute_difference_as_percent_of_the_mean_size": 5.6, "mean_absolute_difference_in_changes_between_members_as_percent_of_their_mean_size": 4.5}, "CCSD(T) on a cluster against r²SCAN+rVV10": {"on_each_member's_sign": {"agree": 2, "disagree": 0}, "on_each_pair's_order": {"agree": 0, "disagree": 0, "too_close_to_tell": 1}, "mean_difference": 0.19, "mean_absolute_difference_as_percent_of_the_mean_size": 7.1, "mean_absolute_difference_in_changes_between_members_as_percent_of_their_mean_size": null}, "ωB97M-V on a cluster against r²SCAN+rVV10": {"on_each_member's_sign": {"agree": 2, "disagree": 0}, "on_each_pair's_order": {"agree": 0, "disagree": 0, "too_close_to_tell": 1}, "mean_difference": 0.175, "mean_absolute_difference_as_percent_of_the_mean_size": 6.5, "mean_absolute_difference_in_changes_between_members_as_percent_of_their_mean_size": null}}}, {"quantity": "the largest rise on the whole way from the reactants to the products, any desorption included, in eV", "methods_and_checks": [{"for": ["Cl", "H"], "about": "Plane-wave PAW DFT on slabs in the DFT code, with no zero-point terms. A learned potential proposed the structures, r²SCAN+rVV10 converged them, and any other method is a single point on those. This sort of step missed our check against measurements. Against 6 measured barriers to the desorption of H₂ from Si, Ge and diamond, and of HCl and HBr from Ge, with zero-point terms added and the lowest of our mechanisms for each, r²SCAN+rVV10 was off by 0.33 eV on average (15% of their mean size), and too high in 4. On the same structures the error was 0.34 eV (15%) in HSE06-D3(BJ), 0.43 eV (19%) in rev-vdW-DF2, 0.49 eV (21%) in RPBE. Of 8 differences over 0.3 eV between those cases, r²SCAN+rVV10 had the right sign in 8, and was off by 0.63 eV (39%) on average. Most of the references rest on desorption peaks with an assumed prefactor, and are uncertain by about 15%. The largest misses, on diamond, are each for one mechanism. RPBE has no dispersion term, so can put a state that dispersion binds, as it does a large adsorbed molecule, far too high. The methods' agreement is therefore also counted without it. A value “on a cluster” is a hybrid's on the slab, corrected to the named method on a cluster that is cut from it, and so isn't independent of that hybrid's."}, {"for": ["none"], "about": "Plane-wave PAW DFT on slabs in the DFT code, with no zero-point terms. A learned potential proposed the structures, r²SCAN+rVV10 converged them, and any other method is a single point on those. This sort of step missed our check against measurements. Against 6 measured barriers to the desorption of H₂ from Si, Ge and diamond, and of HCl and HBr from Ge, with zero-point terms added and the lowest of our mechanisms for each, r²SCAN+rVV10 was off by 0.33 eV on average (15% of their mean size), and too high in 4. On the same structures the error was 0.34 eV (15%) in HSE06-D3(BJ), 0.43 eV (19%) in rev-vdW-DF2, 0.49 eV (21%) in RPBE. Of 8 differences over 0.3 eV between those cases, r²SCAN+rVV10 had the right sign in 8, and was off by 0.63 eV (39%) on average. Most of the references rest on desorption peaks with an assumed prefactor, and are uncertain by about 15%. The largest misses, on diamond, are each for one mechanism. RPBE has no dispersion term, so can put a state that dispersion binds, as it does a large adsorbed molecule, far too high. The methods' agreement is therefore also counted without it."}], "members": [{"member": "Cl", "r²SCAN+rVV10": 2.67, "CCSD(T) on a cluster": 2.86, "HSE06-D3(BJ)": 2.63, "rev-vdW-DF2": 2.5, "RPBE": 2.52, "ωB97M-V on a cluster": 2.85}, {"member": "H", "r²SCAN+rVV10": 2.69, "CCSD(T) on a cluster": 2.88, "HSE06-D3(BJ)": 2.65, "rev-vdW-DF2": 2.52, "RPBE": 2.54, "ωB97M-V on a cluster": 2.86}, {"member": "none", "r²SCAN+rVV10": 2.47, "HSE06-D3(BJ)": 2.43, "rev-vdW-DF2": 2.32, "RPBE": 2.33}], "agreement": {"margin": 0.03, "all methods but CCSD(T) on a cluster and RPBE and ωB97M-V on a cluster": {"on_each_member's_sign": {"agree": 3, "disagree": 0}, "on_each_pair's_order": {"agree": 2, "disagree": 0, "too_close_to_tell": 1}}, "all methods": {"on_each_member's_sign": {"agree": 3, "disagree": 0}, "on_each_pair's_order": {"agree": 2, "disagree": 0, "too_close_to_tell": 1}}, "HSE06-D3(BJ) against r²SCAN+rVV10": {"on_each_member's_sign": {"agree": 3, "disagree": 0}, "on_each_pair's_order": {"agree": 2, "disagree": 0, "too_close_to_tell": 1}, "mean_difference": -0.04, "mean_absolute_difference_as_percent_of_the_mean_size": 1.5, "mean_absolute_difference_in_changes_between_members_as_percent_of_their_mean_size": 0.0}, "rev-vdW-DF2 against r²SCAN+rVV10": {"on_each_member's_sign": {"agree": 3, "disagree": 0}, "on_each_pair's_order": {"agree": 2, "disagree": 0, "too_close_to_tell": 1}, "mean_difference": -0.163, "mean_absolute_difference_as_percent_of_the_mean_size": 6.3, "mean_absolute_difference_in_changes_between_members_as_percent_of_their_mean_size": 9.1}, "RPBE against r²SCAN+rVV10": {"on_each_member's_sign": {"agree": 3, "disagree": 0}, "on_each_pair's_order": {"agree": 2, "disagree": 0, "too_close_to_tell": 1}, "mean_difference": -0.147, "mean_absolute_difference_as_percent_of_the_mean_size": 5.6, "mean_absolute_difference_in_changes_between_members_as_percent_of_their_mean_size": 4.5}, "CCSD(T) on a cluster against r²SCAN+rVV10": {"on_each_member's_sign": {"agree": 2, "disagree": 0}, "on_each_pair's_order": {"agree": 0, "disagree": 0, "too_close_to_tell": 1}, "mean_difference": 0.19, "mean_absolute_difference_as_percent_of_the_mean_size": 7.1, "mean_absolute_difference_in_changes_between_members_as_percent_of_their_mean_size": null}, "ωB97M-V on a cluster against r²SCAN+rVV10": {"on_each_member's_sign": {"agree": 2, "disagree": 0}, "on_each_pair's_order": {"agree": 0, "disagree": 0, "too_close_to_tell": 1}, "mean_difference": 0.175, "mean_absolute_difference_as_percent_of_the_mean_size": 6.5, "mean_absolute_difference_in_changes_between_members_as_percent_of_their_mean_size": null}}}, {"quantity": "the reaction energy, in eV", "methods_and_checks": [{"for": ["Cl", "H"], "about": "Plane-wave PAW DFT on slabs in the DFT code, with no zero-point terms. A learned potential proposed the structures, r²SCAN+rVV10 converged them, and any other method is a single point on those. This sort of step missed our check against measurements. Against 6 measured barriers to the desorption of H₂ from Si, Ge and diamond, and of HCl and HBr from Ge, with zero-point terms added and the lowest of our mechanisms for each, r²SCAN+rVV10 was off by 0.33 eV on average (15% of their mean size), and too high in 4. On the same structures the error was 0.34 eV (15%) in HSE06-D3(BJ), 0.43 eV (19%) in rev-vdW-DF2, 0.49 eV (21%) in RPBE. Of 8 differences over 0.3 eV between those cases, r²SCAN+rVV10 had the right sign in 8, and was off by 0.63 eV (39%) on average. Most of the references rest on desorption peaks with an assumed prefactor, and are uncertain by about 15%. The largest misses, on diamond, are each for one mechanism. RPBE has no dispersion term, so can put a state that dispersion binds, as it does a large adsorbed molecule, far too high. The methods' agreement is therefore also counted without it. A value “on a cluster” is a hybrid's on the slab, corrected to the named method on a cluster that is cut from it, and so isn't independent of that hybrid's."}, {"for": ["none"], "about": "Plane-wave PAW DFT on slabs in the DFT code, with no zero-point terms. A learned potential proposed the structures, r²SCAN+rVV10 converged them, and any other method is a single point on those. This sort of step missed our check against measurements. Against 6 measured barriers to the desorption of H₂ from Si, Ge and diamond, and of HCl and HBr from Ge, with zero-point terms added and the lowest of our mechanisms for each, r²SCAN+rVV10 was off by 0.33 eV on average (15% of their mean size), and too high in 4. On the same structures the error was 0.34 eV (15%) in HSE06-D3(BJ), 0.43 eV (19%) in rev-vdW-DF2, 0.49 eV (21%) in RPBE. Of 8 differences over 0.3 eV between those cases, r²SCAN+rVV10 had the right sign in 8, and was off by 0.63 eV (39%) on average. Most of the references rest on desorption peaks with an assumed prefactor, and are uncertain by about 15%. The largest misses, on diamond, are each for one mechanism. RPBE has no dispersion term, so can put a state that dispersion binds, as it does a large adsorbed molecule, far too high. The methods' agreement is therefore also counted without it."}], "members": [{"member": "Cl", "r²SCAN+rVV10": 2.28, "CCSD(T) on a cluster": 2.25, "HSE06-D3(BJ)": 2.25, "rev-vdW-DF2": 2.02, "RPBE": 1.88, "ωB97M-V on a cluster": 2.35}, {"member": "H", "r²SCAN+rVV10": 2.23, "CCSD(T) on a cluster": 2.19, "HSE06-D3(BJ)": 2.2, "rev-vdW-DF2": 1.97, "RPBE": 1.85, "ωB97M-V on a cluster": 2.31}, {"member": "none", "r²SCAN+rVV10": 2.1, "HSE06-D3(BJ)": 2.04, "rev-vdW-DF2": 1.82, "RPBE": 1.68}], "agreement": {"margin": 0.03, "all methods but CCSD(T) on a cluster and RPBE and ωB97M-V on a cluster": {"on_each_member's_sign": {"agree": 3, "disagree": 0}, "on_each_pair's_order": {"agree": 3, "disagree": 0}}, "all methods": {"on_each_member's_sign": {"agree": 3, "disagree": 0}, "on_each_pair's_order": {"agree": 2, "disagree": 0, "too_close_to_tell": 1}}, "HSE06-D3(BJ) against r²SCAN+rVV10": {"on_each_member's_sign": {"agree": 3, "disagree": 0}, "on_each_pair's_order": {"agree": 3, "disagree": 0}, "mean_difference": -0.04, "mean_absolute_difference_as_percent_of_the_mean_size": 1.8, "mean_absolute_difference_in_changes_between_members_as_percent_of_their_mean_size": 16.7}, "rev-vdW-DF2 against r²SCAN+rVV10": {"on_each_member's_sign": {"agree": 3, "disagree": 0}, "on_each_pair's_order": {"agree": 3, "disagree": 0}, "mean_difference": -0.267, "mean_absolute_difference_as_percent_of_the_mean_size": 12.1, "mean_absolute_difference_in_changes_between_members_as_percent_of_their_mean_size": 11.1}, "RPBE against r²SCAN+rVV10": {"on_each_member's_sign": {"agree": 3, "disagree": 0}, "on_each_pair's_order": {"agree": 2, "disagree": 0, "too_close_to_tell": 1}, "mean_difference": -0.4, "mean_absolute_difference_as_percent_of_the_mean_size": 18.2, "mean_absolute_difference_in_changes_between_members_as_percent_of_their_mean_size": 22.2}, "CCSD(T) on a cluster against r²SCAN+rVV10": {"on_each_member's_sign": {"agree": 2, "disagree": 0}, "on_each_pair's_order": {"agree": 1, "disagree": 0}, "mean_difference": -0.035, "mean_absolute_difference_as_percent_of_the_mean_size": 1.6, "mean_absolute_difference_in_changes_between_members_as_percent_of_their_mean_size": 20.0}, "ωB97M-V on a cluster against r²SCAN+rVV10": {"on_each_member's_sign": {"agree": 2, "disagree": 0}, "on_each_pair's_order": {"agree": 1, "disagree": 0}, "mean_difference": 0.075, "mean_absolute_difference_as_percent_of_the_mean_size": 3.3, "mean_absolute_difference_in_changes_between_members_as_percent_of_their_mean_size": 20.0}}}]}